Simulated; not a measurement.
{"formula": "Ag2CdZn3Ga2S8", "space_group": "P1", "property": "piezoelectric response", "method": {"name": "r²SCAN, from the Berry phases and stresses of strained cells, the Born charges and the vibrations at Γ, at 0 K", "program": "dft", "known_error": "In our tests of r²SCAN on three crystals like wurtzite, d₃₃ was 2 to 20% from the measured one, and a soft crystal's coefficients, or those whose electrons' and atoms' parts largely cancel, can be much further off."}, "notes": ["The coefficients are the independent ones of one domain, in Voigt's notation, with x along a and y in the plane of a and b. e is for a held strain, and d for a free crystal.", "The remaining notes are on the crystal's structure and ground state.", "r²SCAN puts Cu's and Ag's filled d levels too high, so such a compound's gap is typically 0.6 to 1.1 eV too narrow, and can close."], "caution": "Some of these results are doubtful; see the notes after them.", "structure": {"cell": {"a": 6.421, "b": 6.683, "c": 7.917, "alpha": 90.15, "beta": 90.03, "gamma": 89.86}, "sites": [["Ag", "1a", 0, 0, 0], ["Ag", "1a", 0.4882, 0.3203, 0.515], ["Cd", "1a", 0.9903, 0.4999, 0.2605], ["Zn", "1a", 0.4889, 0.8412, 0.2557], ["Zn", "1a", 0.4868, 0.833, 0.7584], ["Zn", "1a", 0.9888, 0.4995, 0.7581], ["Ga", "1a", 0.4896, 0.3445, 1.0032], ["Ga", "1a", 0.985, 0.9879, 0.5137], ["S", "1a", 0.3424, 0.9647, 0.5087], ["S", "1a", 0.3532, 0.5067, 0.775], ["S", "1a", 0.3851, 0.5047, 0.2431], ["S", "1a", 0.3915, 0.0129, 0.0058], ["S", "1a", 0.8438, 0.3524, 0.9934], ["S", "1a", 0.8523, 0.8547, 0.2726], ["S", "1a", 0.8528, 0.823, 0.7412], ["S", "1a", 0.8839, 0.3138, 0.5241]], "relaxed_in": "r²SCAN", "starting_structure": "a calculated one from the Materials Project"}, "values": {"largest_longitudinal_e_C_per_m2": 0.27, "largest_longitudinal_d_pC_per_N": 3.9, "largest_shear_d_pC_per_N": 7.3, "size_of_hydrostatic_d_pC_per_N": 0.7, "largest_longitudinal_g_mV_m_per_N": 48.5, "largest_thickness_coupling_k2_percent": 0.7, "largest_shear_thickness_coupling_k2_percent": 1.9, "largest_clamped_film_e31f_C_per_m2": 0.29, "largest_harvesting_figure_GPa": 1.0, "e_C_per_m2": {"e11": 0.27, "e12": -0.19, "e13": -0.17, "e14": 0.0, "e15": -0.01, "e16": 0.0, "e21": -0.01, "e22": 0.04, "e23": -0.09, "e24": 0.01, "e25": 0.0, "e26": -0.14, "e31": -0.02, "e32": 0.02, "e33": 0.0, "e34": -0.06, "e35": -0.13, "e36": -0.01}, "d_pC_per_N": {"d11": 3.8, "d12": -2.4, "d13": -2.1, "d14": 0.0, "d15": -0.6, "d16": -0.3, "d21": 0.1, "d22": 1.2, "d23": -1.5, "d24": 0.6, "d25": 0.0, "d26": -6.9, "d31": -0.2, "d32": 0.3, "d33": -0.1, "d34": -2.5, "d35": -5.7, "d36": -0.3}}, "ground_state": {"method": "r²SCAN", "program": "dft", "energy_above_hull_meV_per_atom": 8, "magnetic_order": "none"}, "notes_on_the_results": {"notes": ["Elastic constants, with the atoms free and no field: C₁₁ = 126, C₁₂ = 45.9, C₁₃ = 48.7, C₂₂ = 103, C₂₃ = 56.6, C₃₃ = 104, C₄₄ = 24.7, C₅₅ = 22.8 and C₆₆ = 20.9 GPa, among others.", "The longitudinal e is largest in size along (x, y, z) = (−1.00, 0.00, 0.03), at −0.27 C/m². Of that, +0.68 comes from the electrons with the atoms held, and −0.95 from the atoms' shifts.", "A plate's most nearly longitudinal thickness vibration has a coupling k² of up to 0.7%, with the plate's normal along (x, y, z) = (−1.00, 0.00, 0.03). Along it, the static permittivity with the cell held is 9.0, and the stiffness against stretching is 126 GPa. A shear thickness vibration's k² is up to 1.9%, with the normal along (x, y, z) = (−0.82, −0.35, 0.45). Its motion is along (x, y, z) = (0.47, −0.52, 0.71), with an e of 0.22 C/m² in size and a stiffness at zero field of 31.4 GPa. The static permittivity along that normal is 8.9.", "In a film that its substrate holds in the plane, the transverse coefficient e₃₁,f, which is the charge on its faces for a stretch in the plane, is up to 0.29 C/m² in size, with the film's normal along (x, y, z) = (−1.00, 0.02, 0.00). With that normal, e₃₁,f is +0.29 C/m² for a stretch along (x, y, z) = (0.02, 0.99, 0.10), against +0.27 for one across that. Of the +0.29, −0.55 comes from the electrons with the atoms held, and +0.84 from the atoms' shifts. The harvesting figure e₃₁,f²/ε is up to 1.0 GPa, with the normal along (x, y, z) = (1.00, −0.02, −0.02), where the film's relative permittivity is 9.0.", "In size, the largest longitudinal d is 3.9 pC/N, along (x, y, z) = (−1.00, 0.00, 0.03). The largest voltage coefficient g of a plate with electrodes on its faces, which is d over the free crystal's permittivity, both along its normal, is 48.5 mV m/N, along (x, y, z) = (−0.44, 0.90, 0.06). The largest shear coefficient of any cut is 7.3 pC/N in size, with the field along (x, y, z) = (0.00, 0.88, 0.47), and the shear in a plane that contains the field. The hydrostatic coefficient, which is the polarisation that an equal pressure on all sides gives, is 0.7 pC/N in size.", "The electrons' and the atoms' parts largely cancel, so e and the figures that follow from it are rough."]}, "run_times": {"this_property": ["r²SCAN DFPT Γ-point phonons, permittivity and Born charges with their ground state (16 atoms, 48 k-points, further k-points of its own for the field's response): 3.4 min on 16 vCPUs (AMD EPYC).", "r²SCAN single point with Berry-phase polarisation, 13 runs (16 atoms, 4×4×4 k-mesh): 39 to 70 s each on 16 vCPUs (AMD EPYC), summing to 10 min.", "Together these used 3.7 vCPU-hours."]}}